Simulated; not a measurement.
{"formula": "YAgTeSe", "space_group": "P2_1", "property": "Raman spectrum", "method": {"name": "harmonic modes at Γ, from force constants by displacements in r²SCAN+rVV10, and Born charges and Raman tensors by perturbation theory in r²SCAN, with Placzek's formula for a powder's areas at 532 nm and 300 K, off resonance", "program": "The DFT code, with our own scripts for the modes, their symmetries and their areas", "known_error": "In our tests on 40 insulators, half of 110 measured Raman lines were met within 1.4%, and nine in ten within 7%; the line of largest area was the one that is measured strongest in 8 of 10 crystals (whose spectra we took from memory), and no efficiency was set against a measured one."}, "notes": ["Strongest means of largest area. Widths aren't calculated, and a narrow line may stand taller.", "Only a few kinds of bond are examined in naming a mode's motion, so it may also stretch others.", "Stability away from Γ wasn't calculated.", "The values leave out spin–orbit coupling.", "The remaining notes are on the crystal's structure and ground state.", "r²SCAN+rVV10 puts Cu's and Ag's filled d levels too high, so such a compound's gap is typically 0.6 to 1.1 eV too narrow, and can close."], "caution": "Some of these results are doubtful; see the notes after them.", "structure": {"cell": {"a": 4.435, "b": 6.944, "c": 6.935, "beta": 91.11}, "sites": [["Ag", "2a", 0.0024, 0, 0.2471], ["Y", "2a", 0.2107, 0.4832, 0.2757], ["Te", "2a", 0.2921, 0.1963, 0.9476], ["Se", "2a", 0.2717, 0.7889, 0.546]], "relaxed_in": "r²SCAN+rVV10", "starting_structure": "a calculated one from the Open Quantum Materials Database"}, "values": {"lines_allowed_by_symmetry": 21, "strongest_line_cm-1": 154, "strongest_line_percent_of_area": 36, "strongest_line_efficiency_1e-9_per_cm_per_sr": 1800, "total_efficiency_1e-9_per_cm_per_sr": 5000, "lines": [{"frequency_cm-1": 36, "symmetry": "A", "area_percent_of_strongest": null, "kinetic_energy_and_motion": "Ag 85%"}, {"frequency_cm-1": 50, "symmetry": "A", "area_percent_of_strongest": null, "kinetic_energy_and_motion": "Ag 38%, Te 32%, Y 23%"}, {"frequency_cm-1": 50, "symmetry": "B", "area_percent_of_strongest": 44, "kinetic_energy_and_motion": "Ag 42%, Y 26%, Te 24%"}, {"frequency_cm-1": 63, "symmetry": "B", "area_percent_of_strongest": 11, "kinetic_energy_and_motion": "Ag 81%"}, {"frequency_cm-1": 65, "symmetry": "A", "area_percent_of_strongest": 4, "kinetic_energy_and_motion": "Te 39%, Y 31%, Ag 23%"}, {"frequency_cm-1": 78, "symmetry": "A", "area_percent_of_strongest": 7, "kinetic_energy_and_motion": "Ag 53%, Y 24%, Se 22%"}, {"frequency_cm-1": 87, "symmetry": "B", "area_percent_of_strongest": 7, "kinetic_energy_and_motion": "Ag 64%, Se 19%, Y 16%"}, {"frequency_cm-1": 92, "symmetry": "A", "area_percent_of_strongest": 1, "kinetic_energy_and_motion": "Se 62%, Te 18%, Ag 17%; stretches Ag–Se"}, {"frequency_cm-1": 123, "symmetry": "A", "area_percent_of_strongest": 28, "kinetic_energy_and_motion": "Te 46%, Se 21%, Y 21%"}, {"frequency_cm-1": 123, "symmetry": "B", "area_percent_of_strongest": 24, "kinetic_energy_and_motion": "Te 50%, Ag 18%, Y 17%"}, {"frequency_cm-1": 126, "symmetry": "B", "area_percent_of_strongest": 5, "kinetic_energy_and_motion": "Se 43%, Ag 28%, Te 16%; stretches Ag–Se"}, {"frequency_cm-1": 129, "symmetry": "A", "area_percent_of_strongest": 5, "kinetic_energy_and_motion": "Te 38%, Ag 34%, Se 20%; stretches Ag–Te"}, {"frequency_cm-1": 131, "symmetry": "B", "area_percent_of_strongest": 1, "kinetic_energy_and_motion": "Te 57%, Se 38%; stretches Ag–Te"}, {"frequency_cm-1": 143, "symmetry": "A", "area_percent_of_strongest": 9, "kinetic_energy_and_motion": "Te 71%, Se 20%"}, {"frequency_cm-1": 147, "symmetry": "B", "area_percent_of_strongest": 11, "kinetic_energy_and_motion": "Y 55%, Se 35%"}, {"frequency_cm-1": 154, "symmetry": "A", "area_percent_of_strongest": 100, "kinetic_energy_and_motion": "Y 67%, Se 18%"}, {"frequency_cm-1": 161, "symmetry": "B", "area_percent_of_strongest": 3, "kinetic_energy_and_motion": "Te 49%, Y 43%"}, {"frequency_cm-1": 169, "symmetry": "A", "area_percent_of_strongest": 9, "kinetic_energy_and_motion": "Y 56%, Se 40%"}, {"frequency_cm-1": 171, "symmetry": "B", "area_percent_of_strongest": 5, "kinetic_energy_and_motion": "Y 69%, Se 16%"}, {"frequency_cm-1": 178, "symmetry": "A", "area_percent_of_strongest": 4, "kinetic_energy_and_motion": "Se 57%, Y 37%"}, {"frequency_cm-1": 185, "symmetry": "B", "area_percent_of_strongest": 3, "kinetic_energy_and_motion": "Se 83%"}], "optical_modes_by_where_symmetry_allows_them": {"Raman and infrared": "11A + 10B"}, "mean_electronic_permittivity": 8.98}, "ground_state": {"method": "r²SCAN+rVV10", "program": "dft", "energy_above_hull_meV_per_atom": 48, "magnetic_order": "none"}, "notes_on_the_results": {"notes": ["Its lines under 50 cm⁻¹ aren't counted among the strongest, in the shares or in the efficiencies. They lie close to the laser's own line, and their areas go nearly as the inverse square of an unsure frequency. As calculated, and in percent of the strongest line above 50 cm⁻¹, those areas are 11 at 36 and 58 at 50 cm⁻¹.", "In the vibration at 154 cm⁻¹, with the largest move of an atom taken as 0.1 Å, the first-order changes of length include +0.01 to +0.02 Å for Ag–Se (2.76 to 2.79 Å long, and changing most at 2.79), +0.02 to +0.04 Å for Ag–Te (2.81 to 2.82 Å long), −0.12 to +0.04 Å for Y–Se (2.83 to 2.92 Å long, and changing most at 2.92) and −0.01 to +0.11 Å for Y–Te (3.05 to 3.10 Å long, and changing most at 3.07).", "With a least direct gap of only 1.04 eV in r²SCAN+rVV10, the Raman strengths are rough, and in our test a gap of 1.2 eV gave ZnO the wrong strongest line. They grow fast as a gap narrows, so any error in the gap shows in them, and a laser of 2.33 eV that is near the real gap, or above it, gives other strengths, by resonance.", "Polar modes are given at their transverse frequencies, with only the Raman area that is scattered within about 15 cm⁻¹ of those. Their longitudinal and oblique waves scatter at other frequencies, up to 218 cm⁻¹, and are left out of the lines, the total and the shares."]}, "run_times": {"this_property": ["r²SCAN+rVV10 finite-difference Γ-point phonons with their ground state (8 atoms, 112 k-points): 2.9 min on 16 vCPUs (Intel Xeon).", "r²SCAN DFPT permittivity and Born charges with their ground state (8 atoms, 112 k-points, further k-points of its own for the field's response): 55 s on 16 vCPUs (AMD EPYC).", "r²SCAN DFPT Raman tensors and χ⁽²⁾ with their ground state (8 atoms, 80 k-points, 539-point k-mesh for the density and further k-points of its own for the field's response): 10 min on 16 vCPUs (AMD EPYC).", "Together these used 3.7 vCPU-hours."]}}